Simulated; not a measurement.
{"formula": "Sc6ReO12", "space_group": "R-3", "property": "altermagnetism and spin splitting", "method": {"name": "r²SCAN", "program": "dft", "known_error": "Its classing of a given order agreed with a second analysis for all 137 antiferromagnets in our tests, so it is as sure as the calculated order and structure."}, "notes": ["These values belong to the calculated collinear order, which may well not be the real one, and another order would have others.", "In the calculated order, spins are opposed in all of the Re–Re pairs at 6.08 Å and in none at 7.88 Å. The real crystal's pattern can be another.", "The values leave out spin–orbit coupling.", "The remaining notes are on the crystal's structure and ground state.", "The magnetic orders were compared without spin–orbit coupling, which is strong on Re, and can change which is lowest.", "r²SCAN can choose the wrong magnetic order, or give one to a crystal that really has none."], "caution": "The crystal's structure or ground state is in some doubt; see the notes after the results.", "values": {"is_altermagnet": false, "largest_spin_moment_within_a_sphere_μB": 0.44}, "structure": {"cell": {"a": 9.25, "c": 8.698}, "sites": [["Sc", "18f", 0.0329, 0.2489, 0.6401], ["Re", "3a", 0, 0, 0], ["O", "18f", 0.0243, 0.1858, 0.8818], ["O", "18f", 0.0245, 0.217, 0.3945]], "relaxed_in": "r²SCAN", "starting_structure": "a calculated one from the Materials Project"}, "ground_state": {"method": "r²SCAN", "program": "dft", "energy_above_hull_meV_per_atom": 14, "magnetic_order": "antiferromagnetic", "kind_of_order_is_decided_in_this_method": false}, "notes_on_the_results": {"notes": ["It isn't an altermagnet, since a translation takes one spin's atoms to the other's, which makes the two spins' bands the same at every k-point. None of the orders that were searched is one.", "The remaining notes are on the crystal's structure and ground state.", "The magnetic order is undecided, since the lowest states are too close to rank with confidence.", "The gap depends on the order: in r²SCAN and on the same k-points, another state, with a net moment of 1.0 μB per formula unit, has a gap that is 0.15 eV narrower.", "Without a U, the gap in r²SCAN of a compound with moments on an open d shell can be several times too narrow."]}}